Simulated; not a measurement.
{"formula": "NdB4", "space_group": "P4/mbm", "property": "relaxed structure and ground state", "method": {"name": "revPBE", "program": "our DFT code", "in_general": "The crystal is relaxed with density functional theory in our DFT code, a plane-wave PAW code, using revPBE, a GGA functional, with spin. DFT starts from a learned potential's guess (PET-MAD or PET-OMat) where that lies near the starting structure, and from the starting structure too where the guess goes far. A few collinear magnetic orders are tried wherever a moment survives, and the relaxation keeps the starting symmetry unless such an order lowers it. All this is at 0 K, for perfectly ordered crystals, without zero-point energy, spin–orbit coupling, a Hubbard U or long-range dispersion forces.", "caveats": ["Holding 4f in the core can leave false steps in formation energy against La and Lu, which keep it in the valence. We haven't measured them in revPBE. A frozen 4f shell overstates the lanthanides' contraction. In our r²SCAN tests against measured cells, insulators' volumes were typically 2% too large with Pr or Nd and 1 to 2% too small with Dy to Tm, against 0.5% too large with Y, La or Lu.", "Our PAW files hold the 4f electrons of Nd in the core, as those of a trivalent ion, so its 4f moments and levels are left out unless a method treats that shell by name."]}, "notes": ["Nd is calculated as trivalent, with its 4f electrons held in the core, so their moment and levels are left out. Its PAW file is pslibrary's, regenerated by Quantum ESPRESSO 7.5's atomic code with an added f projector that was set by agreement with VASP.", "Holding 4f in the core can leave false steps in formation energy against La and Lu, which keep it in the valence. We haven't measured them in revPBE. A frozen 4f shell overstates the lanthanides' contraction. In our r²SCAN tests against measured cells, insulators' volumes were typically 2% too large with Pr or Nd and 1 to 2% too small with Dy to Tm, against 0.5% too large with Y, La or Lu."], "values": {"volume_Å3_per_atom": 10.94, "density_g_per_cm3": 5.69, "formation_energy_eV_per_atom": -0.55, "band_gap_eV": 0.0, "magnetic_order_without_4f_moments": "none"}, "structure": {"cell": {"a": 7.271, "c": 4.141}, "sites": [["Nd", "4g", 0.1827, 0.6827, 0], ["B", "4e", 0, 0, 0.2048], ["B", "4h", 0.412, 0.912, 0.5], ["B", "8j", 0.0388, 0.1743, 0.5]], "relaxed_in": "revPBE", "starting_structure": "a measured one from the Crystallography Open Database", "before_relaxation": {"space_group": "P4/mbm", "cell": {"a": 7.178, "c": 4.1}, "sites": [["Nd", "4g", 0.1831, 0.6831, 0], ["B", "4e", 0, 0, 0.2053], ["B", "4h", 0.4114, 0.9114, 0.5], ["B", "8j", 0.0392, 0.1749, 0.5]]}}, "measured": ["Measured at an unlisted temperature: a = 7.178 Å and c = 4.100 Å (Journal of Alloys and Compounds 316, 4, 2001; COD 1511491). The relaxed volume is 3.6% larger. In the measured cell, the relaxed fractional coordinates put every atom within 0.01 Å of its measured place."], "notes_on_the_results": {"notes": ["Relaxed NdB₄: space group P4/mbm, 20 atoms in the primitive cell, 10.94 Å³ per atom, 5.69 g/cm³", "Neighbours: Nd has 18 B at 2.79 to 3.14 Å and 5 Nd at 3.76 Å. B1 has 5 B (1 at 1.70 and 4 at 1.78 Å) and 4 Nd at 2.79 Å. B2 has 3 B (2 at 1.76 and 1 at 1.81 Å) and 6 Nd (4 at 2.94 and 2 at 3.14 Å). B3 has 5 B (1 at 1.76, 2 at 1.78 and 2 at 1.84 Å) and 4 Nd (2 at 2.82 and 2 at 2.90 Å).", "Formation energy: −0.550 eV per atom, from double hcp Nd (space group P6_3/mmc) and α-rhombohedral B (space group R-3m).", "Magnetism: no moments survive from a start with parallel spins. Nd's 4f moment is left out, since its 4f electrons are held in the core.", "Band gap (revPBE): none, so it is a metal. Its electrons could fill whole bands, but these overlap the next by at least 0.76 eV. The density of states at the Fermi level, averaged over about 0.1 eV, is 0.10 per eV per atom."]}, "run_times": {"this_calculation": ["The learned potential PET-OMat, first guess at the structure, which DFT may not use (20 atoms): 8 s on 4 vCPUs (AMD EPYC).", "Our DFT code, revPBE single point, 4 runs (20 atoms): from 3 s (160 k-points, light settings) to 7 s (160 k-points, spin-polarised, light settings) on 4 vCPUs (AMD EPYC), summing to 24 s.", "Our DFT code, revPBE relaxation (20 atoms, 180 k-points, 7 steps): 9 s on 16 vCPUs (AMD EPYC).", "Our DFT code, revPBE single point with band energies (20 atoms, 192 k-points, bands at 128 k-points): 4 s on 16 vCPUs (AMD EPYC).", "Together these used 5.6 vCPU-minutes."]}}